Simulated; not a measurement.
{"formula": "SbSI", "space_group": "Pnma", "property": "the gap in a hybrid whose share of exact exchange follows the crystal's screening", "method": {"name": "a dielectric-dependent hybrid, starting from the crystal as relaxed in r²SCAN+rVV10", "program": "dft", "run_in": "DD-r²SCANH with spin–orbit coupling", "in_general": "DD-r²SCANH is r²SCAN with a share 1/ε∞ of exact exchange at every range. Elements beyond Ni bring spin–orbit coupling, except beside some lanthanides. Zero-point motion, narrowing wide gaps by up to 1 eV, is omitted. Allowing for both, over 39 solids (Riemelmoser et al., 2026, Nat. Commun. 17, 8323) its mean error was 0.1 eV for gaps under 4.5 eV and 0.4 above. HSE06 rivals it only below 2 eV. The DFT code gives the permittivity and the levels, and our own scripts find the band edges among them.", "caveats": ["This hybrid has no fitted number, but its authors chose r²SCAN as its base by agreement with measured band gaps, and this crystal may have been among those compared."]}, "caution": "Some of these results are doubtful; see the notes after them.", "structure": {"cell": {"a": 8.633, "b": 4.087, "c": 10.227}, "sites": [["Sb", "4c", 0.1176, 0.25, 0.1238], ["S", "4c", 0.346, 0.25, 0.4548], ["I", "4c", 0.0088, 0.25, 0.6731]], "relaxed_in": "r²SCAN+rVV10", "starting_structure": "a measured one from the Crystallography Open Database"}, "values": {"band_gap_by_DD-r²SCANH_in_eV": 2.18, "excess_of_the_least_direct_gap_over_the_band_gap_by_DD-r²SCANH_in_eV": 0.12, "electronic_permittivity_by_r²SCAN": 9.06}, "notes_on_the_results": {"notes": ["The DFT code calculated the crystal as relaxed in r²SCAN+rVV10, with no atom moved, in the dielectric-dependent hybrid DD-r²SCANH, which here is r²SCAN with 11.0% exact exchange at every range.", "That share is the inverse of the electronic permittivity, which by perturbation theory in r²SCAN is 9.06, the mean of the principal values 6.39, 8.68 and 12.11. One share is a rough description of screening that differs so much by direction.", "Band gap in DD-r²SCANH, with spin–orbit coupling: 2.18 eV, indirect, from a point near k = (0, 0.2, 0) to a point near k = (0.3, 0, 0.43). The least direct gap is 2.30 eV, at a point near k = (0.25, 0, 0.38). Without the coupling the band gap is 2.40 eV. The change that the coupling makes was found on a coarser k-mesh. Here k is in the reciprocal axes of the conventional cell."]}, "run_times": {"this_calculation": ["r²SCAN DFPT permittivity and Born charges with their ground state (12 atoms, 40 k-points, 672-point k-mesh for the field's response in a reduced basis): 4.6 min on 16 vCPUs (AMD EPYC).", "r²SCAN-based global hybrid single point with band energies, 2 runs (12 atoms): 1.7 min (32 k-points, bands at 7 k-points) and 2.8 min (12 k-points, bands at 9 k-points) on 16 vCPUs.", "r²SCAN+SOC single point with band energies (12 atoms, 16 k-points, with a search for the band edges over many further k-points): 18 min on 16 vCPUs (AMD EPYC).", "r²SCAN-based global hybrid+SOC single point with band energies (12 atoms, 12 k-points, bands at 5 k-points): 3.8 min on 32 vCPUs (AMD EPYC).", "Together these used 9.1 vCPU-hours."]}}